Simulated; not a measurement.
{"property": "formation energy and charge levels of a defect in a 2D semiconductor or insulator", "host": "monolayer ZrS₂ (1T)", "formula": "ZrS2", "defect": "Mo on a site of Zr beside a vacancy on a site of S", "symbol": "Mo_Zr–v_S", "series": ["Atoms on a site of Zr, beside a vacancy on a site of S, in monolayer ZrS₂, with what is put in changing", "Monolayers with Mo on the site of a cation beside a vacancy on the site of an anion, with the host changing"], "method": "Plane-wave PAW DFT in our DFT code, on a free-standing monolayer that repeats only in its plane, with no symmetry and no vibrations. r²SCAN+rVV10 made 86 rough relaxations in a cell of 36 sites at one k-point, from different sites, remade bonds, random moves and net spins, and from the lowest neutral shapes among 120 relaxations in a learned potential. The search had no starts from the learned potential PET-MAD. In 3,051 other cases its starts gave a neutral form over 0.1 eV (4% of a typical gap) below the other first starts' in 1.0%, and such a form of another defect in 2.4%. That test covered only neutral states. r²SCAN+rVV10 relaxed the lowest few at each charge in the main cell of 108 sites at Γ, and HSE06, which has no dispersion here, relaxed the lowest few of those, and each charge's shape at the next. r²SCAN+rVV10 also tried HSE06's lowest. rev-vdW-DF2 relaxed only r²SCAN+rVV10's lowest, or failing that HSE06's. Each of these three functionals has its own lattice, which is held. Forces were brought under 0.025 eV/Å. The charges from −2 to +2 were tried. The screened hybrid is a single point on HSE06's structure. It is r²SCAN with a share of exact exchange that follows the sheet's calculated screening, from 9% at short range to 100% at long range. Spin–orbit coupling is only in the values that name it, which are single points with any moment along the normal. Each listed charge's lowest state in the main cell was tested by our DFT code's search for lower electronic states. A charged cell is corrected to a lone defect by our own form of the dielectric-slab correction (after Komsa and others, Phys. Rev. X 4, 031044), with r²SCAN+rVV10's static polarisabilities and the far atoms' potentials.", "lab_check_and_known_error": "This kind missed its lab check for levels, sites and ionisation energies, and passed it for the type of doping. The levels were measured by tunnelling in Mo and W dichalcogenides on substrates, while these sheets are free, and are themselves uncertain by 0.1 to 0.35 eV. With spin–orbit shifts added, HSE06's one-electron levels missed 21 measured depths by 0.30 eV on average (14% of the gap, against a mark of 10%), mostly by being shallower, and ordered 87% of clearly different pairs rightly. Its charge transition levels missed 12 by 0.29 eV (15%), the screened hybrid's by 0.27 (14%), and both ordered only 55% rightly. HSE06 had the measured type of doping in 24 of 26 cases, and the site, shape or spin in 10 of 14, some of them measured on thicker crystals, and two hosts' ionisation energies missed by 3% on average. Before doubtful measurements were set aside those were 25 of 29, 10 of 15 and, for three hosts, 6%. No formation energy was checked against a measurement. In r²SCAN+rVV10, and mostly in Mo and W dichalcogenides, a cell about twice as large moved formation energies and levels by 0.02 eV on average (under 1% of the mean energy or gap), though a shallow carrier's can move by 0.2. In that functional VASP repeated 49 formation energies to 0.02 eV on average (0.7% of their mean size), and 99 levels to under 0.01 eV (0.3% of the gap). In 59 cases from across this kind, a search with three times the starts found an HSE06 state that was over 0.1 eV lower (4% of a typical gap) at 10 of 195 charges, by up to 0.85 eV, though at none in a Mo or W dichalcogenide.", "definitions": "A defect counts as named while its guests stay near their sites and no other atom leaves its own by most of a bond. Other defects of the same atoms, such as swaps, weren't searched in full. Charge transition levels are thermodynamic, between the lowest shapes and spins found at each charge, and include the weakly screened energy of charging a sheet in vacuum. Of the band gaps, only the screened hybrid's and G₀W₀'s have that energy too, so a level just beyond another method's edge (a negative depth) can be inside a free sheet's gap. The screened hybrid's depths can be a few tenths of an eV too large, as its gap is mostly wider than G₀W₀'s and lacks spin–orbit coupling. A substrate or a dielectric would narrow the gap, and make donors and acceptors shallower. A carrier spreads over the cell if its mean weight on the outer half of the atoms is over 60% of that on all. A charge that is only such a carrier isn't counted, and a method that doesn't hold a charge has no value for its levels. A defect that is positive at mid-gap acts as a donor, and one that is negative as an acceptor, while a neutral one may still be a deep trap. There two charges are given where a level lies within 0.1 eV, and a neutral defect's spread carrier counts as given up. The screening length is 2π times the in-plane polarisability. One-electron levels are Kohn–Sham eigenvalues above that method's valence band, aligned by the far atoms with no charge correction. They're among the ten bands on either side of the last filled one, less those that spread over the cell. Without spin or spin–orbit coupling each holds two electrons. HSE06's solid reservoirs have r²SCAN+rVV10's cells, which are scaled to its own minimum unless they hold layers, chains or molecules. In a limit that is rich in one of the host's elements, the monolayer sets the other's, and no further compound is considered. A method in which the monolayer is unstable against its elements has no such limits. Heights count from the bent sheet, and nearest atoms are in Å from the defect's middle, with z along the normal. Moments are Hirshfeld's. A small v is a vacancy.", "notes": ["Mo_Zr–v_S(-2) fits the model of its charge poorly, so its correction is less sure.", "The charge +3 wasn't tried, and may be stable too.", "In HSE06 the charge -1 is stable over less than 0.15 eV, which is within the method's error."], "host_values": {"lattice_constants_Å": {"HSE06": [3.678], "r²SCAN+rVV10": [3.678], "rev-vdW-DF2": [3.664]}, "bonds_in_HSE06_Å": {"Zr–S": [2.56]}, "band_gap_eV": {"HSE06": 2.05, "screened hybrid": 2.86, "r²SCAN+rVV10": 1.54, "rev-vdW-DF2": 1.14, "r²SCAN+rVV10 with spin–orbit coupling": 1.49, "G₀W₀ from r²SCAN, on HSE06's structure": 2.77}, "valence_band_from_the_vacuum_eV": {"HSE06": -7.11, "screened hybrid": -7.51, "r²SCAN+rVV10": -6.8, "rev-vdW-DF2": -6.59, "r²SCAN+rVV10 with spin–orbit coupling": -6.76}, "static_screening_length_in_r²SCAN+rVV10_Å": 122.3, "carriers_trapped_by_the_perfect_sheet": {"about": "In the same cells and methods, the sheet with no defect was searched for a pair of holes or of electrons that traps itself, from joined atoms and broken bonds, and in HSE06 for a single carrier, from a few distortions. A positive depth means that they are lower trapped than in the band, and a negative one that the state is metastable. No barrier to trapping was calculated, and none of this was checked against a measurement.", "states": [{"carriers": "two holes", "structure_in_HSE06": "Of the host's atoms, these have drawn together: S–S from 3.68 to 2.08 Å. Of the host's atoms, these have drawn apart: S–Zr from 2.56 to 3.67 Å (×2). The sheet bends by 0.3 Å across the cell.", "transition": "(+2/0)", "above_the_valence_band_eV": {"HSE06": -0.04, "screened hybrid": 0.24, "r²SCAN+rVV10": -0.44}}]}, "formation_energy_eV_per_formula_unit": {"HSE06": -5.29, "r²SCAN+rVV10": -5.19, "rev-vdW-DF2": -4.7}}, "formation_energy_when_neutral_eV": {"caution": "Some of these results are doubtful; see the notes after them.", "from bcc Mo, hcp Zr and α-S": {"HSE06": 6.25, "r²SCAN+rVV10": 6.48, "rev-vdW-DF2": 5.99}, "on the two limits": "They are lower bounds, since a guest's own compounds with the host's elements may form first, which can raise them by several eV.", "Zr-rich, with Mo from bcc Mo": {"HSE06": 3.6, "r²SCAN+rVV10": 3.88, "rev-vdW-DF2": 3.64}, "S-rich, with Mo from bcc Mo": {"HSE06": 0.96, "r²SCAN+rVV10": 1.29, "rev-vdW-DF2": 1.29}, "notes_on_the_results": {"caution": ["The defect overlaps its images, so this value depends on the cell's size. In r²SCAN+rVV10 it moves by +0.16 eV from Γ to the zone's boundary. In r²SCAN+rVV10 a carrier spreads over the cell, unlike in HSE06."]}}, "energy_to_part_it_into_its_two_neutral_defects_eV": {"HSE06": 1.18, "r²SCAN+rVV10": 0.93, "rev-vdW-DF2": 0.74}, "charge_with_the_Fermi_level_at_mid_gap": {"HSE06": "+1", "screened hybrid": "+1", "r²SCAN+rVV10": "+1", "rev-vdW-DF2": "+1"}, "charges_stable_within_the_gap": {"HSE06": [2, 1, 0, -1], "screened hybrid": [2, 1, 0, -1]}, "charge_transition_levels": [{"transition": "(+2/+1)", "from_the_vacuum_eV": {"HSE06": -6.49, "screened hybrid": -6.52, "r²SCAN+rVV10": -6.43, "rev-vdW-DF2": -6.34, "r²SCAN+rVV10 with spin–orbit coupling": -6.43}, "above_the_valence_band_eV": {"HSE06": 0.62, "screened hybrid": 0.99, "r²SCAN+rVV10": 0.37, "rev-vdW-DF2": 0.25, "r²SCAN+rVV10 with spin–orbit coupling": 0.33}, "below_the_conduction_band_eV": {"HSE06": 1.43, "screened hybrid": 1.87, "r²SCAN+rVV10": 1.16, "rev-vdW-DF2": 0.89, "r²SCAN+rVV10 with spin–orbit coupling": 1.16}}, {"transition": "(+1/0)", "caution": "Some of these results are doubtful; see the notes after them.", "from_the_vacuum_eV": {"HSE06": -5.34, "screened hybrid": -5.36, "r²SCAN+rVV10": -5.47, "rev-vdW-DF2": -5.74, "r²SCAN+rVV10 with spin–orbit coupling": -5.47}, "above_the_valence_band_eV": {"HSE06": 1.77, "screened hybrid": 2.15, "r²SCAN+rVV10": 1.33, "rev-vdW-DF2": 0.85, "r²SCAN+rVV10 with spin–orbit coupling": 1.29}, "below_the_conduction_band_eV": {"HSE06": 0.28, "screened hybrid": 0.71, "r²SCAN+rVV10": 0.2, "rev-vdW-DF2": 0.29, "r²SCAN+rVV10 with spin–orbit coupling": 0.2}, "notes_on_the_results": {"caution": ["In r²SCAN+rVV10 and r²SCAN+rVV10 with spin–orbit coupling a carrier spreads over the cell, unlike in HSE06."]}}, {"transition": "(0/-1)", "caution": "Some of these results are doubtful; see the notes after them.", "from_the_vacuum_eV": {"HSE06": -5.08, "screened hybrid": -5.1, "r²SCAN+rVV10": -5.1, "rev-vdW-DF2": -5.39, "r²SCAN+rVV10 with spin–orbit coupling": -5.1}, "above_the_valence_band_eV": {"HSE06": 2.03, "screened hybrid": 2.41, "r²SCAN+rVV10": 1.7, "rev-vdW-DF2": 1.21, "r²SCAN+rVV10 with spin–orbit coupling": 1.66}, "below_the_conduction_band_eV": {"HSE06": 0.02, "screened hybrid": 0.45, "r²SCAN+rVV10": -0.16, "rev-vdW-DF2": -0.07, "r²SCAN+rVV10 with spin–orbit coupling": -0.16}, "notes_on_the_results": {"caution": ["In r²SCAN+rVV10 and r²SCAN+rVV10 with spin–orbit coupling a carrier spreads over the cell, unlike in HSE06."]}}, {"transition": "(-1/-2)", "from_the_vacuum_eV": {"HSE06": -4.58, "screened hybrid": -4.6, "r²SCAN+rVV10": -4.71, "rev-vdW-DF2": -4.99, "r²SCAN+rVV10 with spin–orbit coupling": -4.71}, "above_the_valence_band_eV": {"HSE06": 2.53, "screened hybrid": 2.9, "r²SCAN+rVV10": 2.09, "rev-vdW-DF2": 1.6, "r²SCAN+rVV10 with spin–orbit coupling": 2.05}, "below_the_conduction_band_eV": {"HSE06": -0.48, "screened hybrid": -0.05, "r²SCAN+rVV10": -0.56, "rev-vdW-DF2": -0.46, "r²SCAN+rVV10 with spin–orbit coupling": -0.56}}], "agreement_of_the_methods": "HSE06, r²SCAN+rVV10 and rev-vdW-DF2 agree on the sign of the formation energy from the elements, and span 0.49 eV, or 8% of the largest. HSE06, screened hybrid, r²SCAN+rVV10 and rev-vdW-DF2 agree on its charge at mid-gap. From the vacuum, the 4 functionals' (+2/+1) levels span 0.18 eV, or 9% of HSE06's gap. From the vacuum, the 4 functionals' (+1/0) levels span 0.40 eV, or 19% of HSE06's gap. From the vacuum, the 4 functionals' (0/-1) levels span 0.31 eV, or 15% of HSE06's gap. From the vacuum, the 4 functionals' (-1/-2) levels span 0.41 eV, or 20% of HSE06's gap.", "states": [{"charge": 2, "method": "HSE06", "net_spin_μB": 2, "structure": "One Mo lies 0.28 Å along the normal and 0.43 Å sideways from a site of Zr, with 5 S at 2.24, 2.35, 2.40 and 2.48 (×2) Å and 4 Zr at 3.38, 3.46, 3.65 and 3.71 Å. A site of S is empty, and around it Zr–Zr is 4.18 Å, against 3.68 Å in the perfect sheet. The two sites are 2.56 Å apart. The sheet bends by 0.2 Å across the cell.", "largest_moments_μB": ["Mo 1.47", "Zr 0.08", "S 0.08", "S 0.07", "S 0.06"], "Bader_charges_e": ["Mo +1.50"], "one_electron_levels_in_the_gap_eV": {"HSE06": ["0.17: up, filled, 46% on S, 45% on Mo, 8% on Zr", "0.44: up, filled, 51% on S, 36% on Mo, 12% on Zr", "1.74: up, empty, 41% on S, 34% on Mo, 25% on Zr"], "r²SCAN+rVV10 with spin–orbit coupling": ["0.37: filled", "0.55: filled", "1.11: empty", "1.42: empty"]}, "charge_correction_eV": 1.76, "nearest_atoms": ["Mo 0.01 -1.27 -0.38", "S -0.01 -3.14 -1.62", "S 1.65 -1.79 1.23", "S -1.64 0.18 -1.32", "S -1.69 -1.90 1.30", "S 1.68 0.14 -1.55", "Zr -2.10 2.49 -0.37", "Zr 2.07 2.45 -0.54", "Zr -1.88 -4.05 0.02", "Zr 1.90 -4.14 0.06", "S 1.83 4.30 1.14", "S 3.54 1.33 1.16", "S -3.58 1.35 1.32", "S -1.82 4.36 1.24", "Zr -3.65 -0.87 0.01", "Zr 3.63 -0.84 -0.22", "S -0.05 3.34 -1.60"]}, {"charge": 1, "method": "HSE06", "net_spin_μB": 3, "structure": "One Mo lies 0.16 Å along the normal and 0.35 Å sideways from a site of Zr, with 5 S at 2.34, 2.46 (×2) and 2.48 (×2) Å and 4 Zr at 3.38 (×2) and 3.61 (×2) Å. A site of S is empty, and around it Zr–Zr is 4.19 Å, against 3.68 Å in the perfect sheet. The two sites are 2.56 Å apart. The sheet bends by 0.2 Å across the cell.", "largest_moments_μB": ["Mo 2.13", "S 0.13", "Zr 0.09", "Zr 0.09", "S 0.08", "S 0.08", "S 0.06"], "Bader_charges_e": ["Mo +1.37"], "one_electron_levels_in_the_gap_eV": {"HSE06": ["0.33: up, filled, 48% on Mo, 43% on S, 10% on Zr", "0.47 (×2): up, filled, 48% on S, 39% on Mo, 13% on Zr"], "r²SCAN+rVV10 with spin–orbit coupling": ["0.47: filled", "0.57 (×2): filled"]}, "charge_correction_eV": 0.45, "nearest_atoms": ["Mo 0.00 -1.24 -0.24", "S 0.00 -3.17 -1.57", "S 1.69 0.13 -1.44", "S -1.69 0.13 -1.44", "S 1.74 -1.93 1.36", "S -1.74 -1.93 1.36", "Zr -2.10 2.43 -0.46", "Zr 2.10 2.43 -0.46", "Zr 1.82 -4.07 0.01", "Zr -1.82 -4.07 0.01", "S -1.83 4.30 1.19", "S 1.83 4.30 1.19", "S 3.56 1.32 1.25", "S -3.56 1.32 1.25", "Zr -3.59 -0.90 -0.07", "Zr 3.59 -0.90 -0.07", "S 0.00 3.30 -1.60"]}, {"charge": 0, "method": "HSE06", "net_spin_μB": 2, "structure": "One Mo lies 0.10 Å along the normal and 0.49 Å sideways from a site of Zr, with 5 S at 2.36, 2.45 (×2) and 2.50 (×2) Å and 4 Zr at 3.16 (×2) and 3.56 (×2) Å. A site of S is empty, and around it Zr–Zr is 4.17 Å, against 3.68 Å in the perfect sheet. The two sites are 2.57 Å apart. The sheet bends by 0.2 Å across the cell.", "largest_moments_μB": ["Mo 1.59", "S 0.07", "S 0.07", "S 0.07"], "Bader_charges_e": ["Mo +1.23"], "one_electron_levels_in_the_gap_eV": {"HSE06": ["0.51 (×2): up, filled, 44% on Mo, 42% on S, 14% on Zr", "0.73: up, filled, 40% on Mo, 40% on S, 21% on Zr", "1.45: down, filled, 37% on Zr, 36% on S, 27% on Mo"], "r²SCAN+rVV10 with spin–orbit coupling": ["0.48: filled", "0.56: filled", "0.60: filled"]}, "nearest_atoms": ["Mo 0.00 -1.31 -0.15", "S 1.64 0.16 -1.35", "S -1.64 0.16 -1.35", "S 0.00 -3.10 -1.68", "S -1.76 -1.89 1.44", "S 1.76 -1.89 1.44", "Zr -2.08 2.48 -0.43", "Zr 2.09 2.47 -0.43", "Zr -1.73 -3.95 -0.01", "Zr 1.73 -3.95 -0.01", "Zr 3.53 -0.85 -0.01", "Zr -3.53 -0.85 0.00", "S -1.82 4.36 1.20", "S 1.83 4.36 1.20", "S 3.56 1.40 1.29", "S -3.56 1.40 1.29", "S 0.00 3.37 -1.59"], "next_states_found": [{"higher_by_eV": {"HSE06": 0.05}, "net_spin_μB": 2, "structure": "One Mo lies 0.15 Å along the normal and 0.38 Å sideways from a site of Zr, with 5 S at 2.35, 2.46 (×2) and 2.49 (×2) Å and 4 Zr at 3.34 (×2) and 3.60 (×2) Å. A site of S is empty, and around it Zr–Zr is 4.20 Å, against 3.68 Å in the perfect sheet. The two sites are 2.56 Å apart. The sheet bends by 0.2 Å across the cell."}, {"higher_by_eV": {"HSE06": 0.06}, "net_spin_μB": 4, "structure": "One Mo lies 0.16 Å along the normal and 0.35 Å sideways from a site of Zr, with 5 S at 2.35 and 2.48 (×4) Å and 4 Zr at 3.39 (×2) and 3.62 (×2) Å. A site of S is empty, and around it Zr–Zr is 4.21 Å, against 3.68 Å in the perfect sheet. The two sites are 2.56 Å apart. The sheet bends by 0.2 Å across the cell."}]}, {"charge": -1, "method": "HSE06", "net_spin_μB": 1, "structure": "One Mo lies 0.06 Å along the normal and 0.60 Å sideways from a site of Zr, with 5 S at 2.39, 2.42, 2.45, 2.47 and 2.64 Å and 4 Zr at 2.88, 3.14, 3.35 and 3.68 Å. Around a taken site of Zr, S–S has closed from 3.68 to 3.23 Å. A site of S is empty, and around it Zr–Zr is 4.16 Å, against 3.68 Å in the perfect sheet. The two sites are 2.56 Å apart. The sheet bends by 0.2 Å across the cell.", "largest_moments_μB": ["Mo 0.85", "Zr -0.08", "S 0.06"], "Bader_charges_e": ["Mo +1.04"], "one_electron_levels_in_the_gap_eV": {"HSE06": ["0.85: up, filled, 47% on Mo, 37% on S, 16% on Zr", "0.90: up, filled, 42% on Mo, 33% on S, 24% on Zr", "1.03: up, filled, 37% on S, 36% on Mo, 27% on Zr", "1.16: down, filled, 39% on Mo, 31% on S, 31% on Zr", "1.38: down, filled, 36% on Zr, 35% on S, 29% on Mo"], "r²SCAN+rVV10 with spin–orbit coupling": ["0.85: filled", "0.88: filled", "0.95: filled", "1.13: filled", "1.23: filled"]}, "charge_correction_eV": 0.42, "nearest_atoms": ["Mo -0.07 -1.35 -0.10", "S 1.68 0.19 -1.33", "S -1.55 0.20 -1.32", "S 0.13 -3.09 -1.72", "S -1.73 -1.87 1.58", "S 1.77 -1.85 1.43", "Zr -1.61 -3.78 -0.07", "Zr -2.02 2.50 -0.42", "Zr 2.14 2.49 -0.46", "Zr 1.77 -3.89 -0.04", "Zr -3.38 -0.83 0.04", "Zr 3.56 -0.80 -0.01", "S 1.90 4.40 1.19", "S -3.49 1.45 1.31", "S -1.75 4.41 1.21", "S 3.63 1.45 1.28", "S 0.06 3.42 -1.60"]}, {"charge": -2, "method": "HSE06", "net_spin_μB": 0, "structure": "One Mo lies 0.06 Å along the normal and 0.63 Å sideways from a site of Zr, with 5 S at 2.38, 2.44 (×2) and 2.54 (×2) Å and 4 Zr at 2.93 (×2) and 3.41 (×2) Å. Around a taken site of Zr, S–S has closed from 3.68 to 3.14 Å. A site of S is empty, and around it Zr–Zr is 4.14 Å, against 3.68 Å in the perfect sheet. The two sites are 2.57 Å apart. The sheet bends by 0.2 Å across the cell.", "Bader_charges_e": ["Mo +0.92"], "one_electron_levels_in_the_gap_eV": {"HSE06": ["1.21: filled, 34% on S, 34% on Zr, 32% on Mo", "1.31: filled, 39% on Mo, 32% on S, 29% on Zr", "1.48: filled, 37% on Mo, 35% on S, 28% on Zr"], "r²SCAN+rVV10 with spin–orbit coupling": ["1.07 (×2): filled", "1.21 (×2): filled", "1.30 (×2): filled"]}, "charge_correction_eV": 1.74, "nearest_atoms": ["Mo 0.00 -1.38 -0.10", "S 1.57 0.20 -1.33", "S -1.57 0.20 -1.33", "S 0.00 -3.07 -1.77", "S -1.70 -1.86 1.58", "S 1.70 -1.87 1.57", "Zr -1.66 -3.79 -0.08", "Zr 1.66 -3.79 -0.08", "Zr 2.07 2.49 -0.47", "Zr -2.07 2.49 -0.47", "Zr 3.36 -0.82 0.07", "Zr -3.36 -0.82 0.07", "S 3.54 1.48 1.30", "S -3.53 1.49 1.29", "S 1.82 4.42 1.17", "S -1.82 4.42 1.17", "S 0.00 3.46 -1.64"]}], "lowest_neutral_shapes_of_the_search": [{"method": "r²SCAN+rVV10, roughly, in the small cell", "above_the_lowest_eV": 0.0, "net_spin_μB": 2, "structure": "One Mo lies 0.10 Å along the normal and 0.50 Å sideways from a site of Zr, with 5 S at 2.35, 2.45 (×2) and 2.50 (×2) Å and 4 Zr at 3.17 (×2), 3.57 and 3.61 Å. A site of S is empty, and around it Zr–Zr is 4.17 Å, against 3.68 Å in the perfect sheet. The two sites are 2.56 Å apart."}, {"method": "r²SCAN+rVV10, roughly, in the small cell", "above_the_lowest_eV": 0.2, "net_spin_μB": 4, "structure": "One Mo lies 0.07 Å along the normal and 0.22 Å sideways from a site of Zr, with 5 S at 2.46 and 2.50 (×4) Å and 4 Zr at 3.42, 3.44, 3.55 and 3.61 Å. A site of S is empty, and around it Zr–Zr is 4.06 Å, against 3.68 Å in the perfect sheet. The two sites are 2.56 Å apart."}], "run_times": ["r²SCAN+rVV10 single point in our DFT code (36 atoms): 11 s on 4 vCPUs (AMD EPYC).", "r²SCAN+rVV10 rough relaxations of the search, up to eight in turn, in our DFT code, 20 runs (35 atoms): 64 to 1,257 s each on 4 vCPUs (AMD EPYC 9755).", "relaxations with a learned potential, and not DFT (35 atoms): 10 s on one shared H100.", "r²SCAN+rVV10 single point in our DFT code, 7 runs (107 to 108 atoms): 29 to 193 s each on 16 vCPUs (AMD EPYC, AMD EPYC 9755, Intel Xeon Platinum 8375C).", "r²SCAN+rVV10 relaxation in our DFT code, 11 runs (107 atoms): 152 to 659 s each on 16 vCPUs (AMD EPYC 9755).", "HSE06 single point in our DFT code (108 atoms): 15 s on one H200.", "HSE06 relaxation in our DFT code, 16 runs (107 atoms): 15 to 38 s each on one H100.", "HSE06 search for a lower electronic state in our DFT code, 5 runs (107 atoms): 27 to 45 s each on one H100.", "r²SCAN+rVV10 search for a lower electronic state in our DFT code, 5 runs (107 atoms): 336 to 820 s each on 16 vCPUs (AMD EPYC 9755).", "screened hybrid single point in our DFT code (108 atoms): 24 s on one H100.", "screened hybrid single point with a search for a lower electronic state in our DFT code, 5 runs (107 atoms): 44 to 97 s each on one H100.", "rev-vdW-DF2 single point in our DFT code (108 atoms): 21 s on 16 vCPUs (AMD EPYC).", "rev-vdW-DF2 relaxation with a search for a lower electronic state in our DFT code, 5 runs (107 atoms): 151 to 401 s each on 16 vCPUs (AMD EPYC 9755).", "r²SCAN+rVV10 spin–orbit single point in our DFT code (108 atoms): 16 s on one H200.", "r²SCAN+rVV10 spin–orbit single point with a search for a lower electronic state in our DFT code, 5 runs (107 atoms): 18 to 29 s each on one H100."]}